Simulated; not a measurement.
{"step": "SiCl2SiCl3* → SiCl3* + SiCl2*", "face": "NbSi₂(10-12)", "about": "Part of a network of reactions for the thermal atomic layer deposition of NbSi2 on itself. The slab was cut from the crystal at rev-vdW-DF2's lattice (a = 4.810, c = 6.607 Å), and is 7.6 Å thick, with its lowest 52% of atoms held and Si outermost. In rev-vdW-DF2 it had the lowest surface energy, by only 1 to 3%, of 24 endings of 6 low-index faces that aren't polar, each in its smallest cell, at chemical potentials midway between those of the film's equilibria with its two neighbouring solids. In rev-vdW-DF2's tests of this slab with Cl, CO and an adatom, a finer k-mesh than the energies' moved an energy of adsorption by up to 0.006 eV (0.5%), a wider cell (where the site was the same) by 0.01 eV (1.0%), and more held layers by 0.03 eV (2.5%), where the percentages are of those energies' mean size.", "method": "Plane-wave PAW DFT in our DFT code. rev-vdW-DF2 made the structures and vibrations, from starts that learned potentials proposed, and r²SCAN+rVV10, optB88-vdW and RPBE are single points on those structures. optB88-vdW is close kin to rev-vdW-DF2, so their agreement shows little, and RPBE has no dispersion, so it binds large fragments too weakly. A star marks what is adsorbed. Each fragment is alone in its cell on a clean face, where a film that grows is crowded and rough. Energies are electronic, with no zero-point energy unless they say so. The slab is Nb27Si60, with its lowest 45 atoms held, in a cell of 1.53 nm² by 25 Å, with a dipole correction. Its k-mesh is 2×2 shifted for structures and 3×3 shifted for energies, which are extrapolated from a Gaussian smearing of 0.2 eV. Each energy had a search for lower electronic states. rev-vdW-DF2's also tested for a magnet, and the other methods have spin only where it found one. Wavenumbers are with the slab held still, so by the reduced mass the stretch of a bond to one of its atoms is too low, by up to about half where that atom is much the lighter. Reactants and products are each at their lowest found, and apart, from runs that aren't among those timed here. Atoms count as bonded within 1.22 times the sum of their covalent radii plus 0.1 Å, and hollows of different stacking aren't told apart.", "search": "The learned potential PET-MAD began 18 scans and 40 guesses with the bonds half made, and refined the lowest, which it also tried at 24 other places. Another learned potential climbed from 32 copies of the lowest tops. DFT tried 4 of the lowest paths, and a lower one may exist. Moves between sites and conformers are taken to be faster than the step. One calculator jumped between all these structures, which is the likely cause of any warning on its trajectory's energy.", "known_errors": ["Against 15 barriers of small molecules on Ru, Rh, Ir and NiAl, derived from measurements (three are those of functionals that match molecular beams, one of them RPBE), the mean absolute error was 0.41 eV (46% of the mean size) in rev-vdW-DF2, 0.50 (55%) in r²SCAN+rVV10, 0.35 (39%) in optB88-vdW and 0.16 (18%) in RPBE. On average rev-vdW-DF2 put the 7 from the gas 0.56 eV (77%) too low, the 5 splittings on the surface 0.29 eV (31%) too low and the 3 recombinations 0.28 eV (22%) too high. In rev-vdW-DF2, 29 differences between them of over 0.2 eV (0.87 on average) were 58% off, and 86% had the right sign. So rev-vdW-DF2 missed our pass mark (0.2 eV and 25%, with differences under 50% off and 85% right in sign). RPBE met it. Trends between faces are barely tested. No measured case had a halogen, a precursor or a large ligand, or was on Mo or a silicide.", "A random 162 steps were searched again on PET-MAD alone, about three times as hard and from another seed. In rev-vdW-DF2 its top was over 0.1 eV lower (about 14% of a typical barrier) in 24, and that much higher in 11. Only 10 of the lower ones were converged saddles that lead to the products, and those were at most 0.5 eV lower.", "As a test of the program alone, VASP made r²SCAN+rVV10 single points on the same structures for 1099 steps of smaller fragments without spin. Its barriers differed from our DFT code's by a mean 0.004 eV (0.6% of their mean size), and by at most 0.03."], "outcome": "The top is a saddle that was converged on DFT's forces, with a negative curvature along its mode. DFT relaxations from its two sides gave the structures before and after it. Those could stop at 0.05 eV/Å, so either may be a shelf and no true minimum.", "top_above_the_reactants_eV": {"rev-vdW-DF2": 0.43, "r²SCAN+rVV10": 0.42, "optB88-vdW": 0.53, "RPBE": 0.74, "range": "0.32 eV, 60% of their mean size (0.11 eV without RPBE)"}, "reaction_energy_eV": {"rev-vdW-DF2": -0.38, "r²SCAN+rVV10": -0.32, "optB88-vdW": -0.29, "RPBE": -0.23, "range": "0.15 eV, 49% of their mean size (0.09 eV without RPBE)", "signs": "agree"}, "rates": {"about": "By transition-state theory, at kT/h over the highest in free energy of the top and the two sides, with no tunnelling, diffusion or count of equivalent paths. Where two fragments meet, a constant is per site, and is to be multiplied by both coverages. The adsorbate's atoms vibrate harmonically on a rigid slab, with imaginary modes and those under 50 cm⁻¹ raised to that, which understates the entropy of what is loosely bound.", "°C": [200, 300, 400], "forward": {"rev-vdW-DF2_zero_point_change_to_the_top_eV": -0.02, "rev-vdW-DF2_prefactor_over_the_top_at_300_°C_per_s": "1.7e+12", "log10_rate_constant_per_s": {"rev-vdW-DF2": [7.9, 8.7, 9.2], "r²SCAN+rVV10": [8.0, 8.7, 9.3], "optB88-vdW": [6.8, 7.8, 8.5], "RPBE": [4.6, 5.9, 6.9], "range": [3.4, 2.8, 2.4], "range_without_RPBE": [1.2, 0.9, 0.8]}}, "backward": {"rev-vdW-DF2_zero_point_change_to_the_top_eV": 0.0, "rev-vdW-DF2_prefactor_over_the_top_at_300_°C_per_s": "8.0e+11", "log10_rate_constant_per_s": {"rev-vdW-DF2": [3.4, 4.9, 5.9], "r²SCAN+rVV10": [4.0, 5.4, 6.4], "optB88-vdW": [3.3, 4.8, 5.8], "RPBE": [1.6, 3.4, 4.7], "range": [2.4, 2.0, 1.7], "range_without_RPBE": [0.7, 0.6, 0.6]}}}, "in_rev-vdW-DF2": {"apart": {"SiCl2SiCl3*": "Si to 1 Nb and 1 Si", "SiCl3*": "Si to 1 Nb; Cl to 1 Nb", "SiCl2*": "Si to 1 Nb and 1 Si"}, "along_the_path": {"before": {"eV_against_the_top_on_the_structures_mesh": -0.01, "parting_Si2–Si4_Å": 2.53, "bonded": "Si to 1 Nb and 1 Si; Si to 1 Si; Cl to 1 Nb (×2)"}, "top": {"eV_against_the_top_on_the_structures_mesh": 0.0, "parting_Si2–Si4_Å": 2.71, "bonded": "Si to 1 Nb and 1 Si; Si to 1 Si; Cl to 1 Nb (×2)"}, "after": {"eV_against_the_top_on_the_structures_mesh": -0.25, "parting_Si2–Si4_Å": 3.82, "bonded": "Cl to 1 Nb (×3); Si to 1 Nb and 1 Si; Si to 1 Si"}}, "at_the_top": {"bonds_to_the_slab_Å": {"Si2–Nb(s)": [2.56], "Si2–Si(s)": [2.64], "Si4–Si(s)": [2.67], "Cl6–Nb(s)": [2.78], "Cl7–Nb(s)": [2.84]}, "own_bonds_Å": {"Cl1–Si2": 2.11, "Si2–Cl3": 2.09, "Si2–Si4": 2.71, "Si4–Cl5": 2.07, "Si4–Cl6": 2.15, "Si4–Cl7": 2.15}, "bader_charge_e": -0.61, "bader_charges_e": {"Cl1": -0.73, "Si2": 1.25, "Cl3": -0.72, "Si4": 1.72, "Cl5": -0.7, "Cl6": -0.71, "Cl7": -0.72}, "work_function_eV": {"clean": 4.98, "with_it": 5.05}, "d_band_centre_of_the_bonded_atoms_when_clean_eV": 0.63, "largest_move_of_a_slab_atom_Å": 0.22, "wavenumbers_cm-1": "4 25 45 59 59 87 95 103 112 123 134 159 166 188 215 230 399 426 467 486 507", "structure_Å": "Cl1 0.00 0.00 2.56; Si2 0.89 -1.68 1.66; Cl3 1.82 -2.71 3.23; Si4 -1.38 -3.00 2.32; Cl5 -1.56 -2.78 4.38; Cl6 -1.45 -5.14 2.11; Cl7 -3.35 -2.40 1.69; Nb(s) 1.78 -1.74 -0.75; Si(s) -0.49 -2.95 -0.20; Nb(s) -1.45 -5.36 -0.66; Nb(s) -2.87 -2.39 -1.11"}}, "doubts": ["Some of these results are doubtful; see the notes after them."], "notes_on_the_results": {"doubts": ["On a rigid slab the saddle has no imaginary mode, so its lowest one is left out of the rates."]}, "run_times": ["a search for a fragment's poses with the learned potential PET-MAD (94 atoms): 308 s on 16 vCPUs (AMD EPYC).", "a search for a step's saddles with the learned potential PET-MAD (94 atoms): 1,604 s on 16 vCPUs (AMD EPYC).", "rev-vdW-DF2 search for a saddle and its ends in our DFT code, with the learned potential PET-MAD choosing the steps, 2 runs (94 atoms): 503 to 885 s each on 16 vCPUs (AMD EPYC).", "rev-vdW-DF2 relaxation of a slab in our DFT code (87 atoms): 33 s on 16 vCPUs (AMD EPYC).", "rev-vdW-DF2 single point on a slab in our DFT code, with a search for lower electronic states, 3 runs (87 to 94 atoms): 16 to 347 s each on 16 vCPUs (AMD EPYC).", "r²SCAN+rVV10 single point on a slab in our DFT code, with a search for lower electronic states, 2 runs (87 to 94 atoms): 89 to 179 s each on 16 vCPUs (AMD EPYC).", "optB88-vdW single point on a slab in our DFT code, with a search for lower electronic states, 2 runs (87 to 94 atoms): 48 to 77 s each on 16 vCPUs (AMD EPYC).", "RPBE single point on a slab in our DFT code, with a search for lower electronic states, 2 runs (87 to 94 atoms): 24 to 44 s each on 16 vCPUs (AMD EPYC).", "searches for saddles and their ends with a learned potential, and not DFT (94 atoms): 28 s on one shared H100.", "rev-vdW-DF2 force constants of an adsorbate by finite differences in our DFT code, 2 runs (94 atoms): 343 to 482 s each on 16 vCPUs (AMD EPYC)."]}